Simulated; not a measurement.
{"formula": "Bi4Te3Se3", "space_group": "R3m", "property": "quasiparticle band gap", "method": {"name": "G₀W₀ from r²SCAN, without phonons or spin–orbit coupling", "program": "dft", "known_error": "In our tests on nine simple compounds of Tl, Pb or Bi, G₀W₀ from r²SCAN was 0.7 eV too wide on average without spin–orbit coupling."}, "notes": ["Spin–orbit coupling on Bi and Te can narrow the gap by tenths of an eV or more where their p or d states form a band edge, above all a degenerate one.", "The DFT code gives the quasiparticle levels, and our own scripts extrapolate them in plane waves and k-points and interpolate them onto a denser mesh of k-points.", "The remaining notes are on the crystal's structure and ground state.", "The ground state's two gaps alone don't show whether spin–orbit coupling has inverted the bands."], "caution": "Some of these results are doubtful; see the notes after them.", "structure": {"cell": {"a": 4.264, "c": 60.932}, "sites": [["Bi", "3a", 0, 0, 0], ["Bi", "3a", 0, 0, 0.1012], ["Bi", "3a", 0, 0, 0.4961], ["Bi", "3a", 0, 0, 0.6054], ["Te", "3a", 0, 0, 0.1919], ["Te", "3a", 0, 0, 0.6957], ["Te", "3a", 0, 0, 0.9095], ["Se", "3a", 0, 0, 0.3024], ["Se", "3a", 0, 0, 0.4101], ["Se", "3a", 0, 0, 0.7985]], "relaxed_in": "r²SCAN+rVV10", "starting_structure": "a calculated one from the Materials Project"}, "values": {"band_gap_eV": 0.68, "gap_type": "direct", "valence_top_at": "Γ", "conduction_bottom_at": "Γ", "least_direct_gap_eV": 0.68, "numerical_error_eV": 0.06, "quasiparticle_weight_at_valence_top": 0.76, "quasiparticle_weight_at_conduction_bottom": 0.78, "gap_between_the_same_states_in_r²SCAN_eV": 0.49, "gap_between_the_same_states_with_bare_exchange_eV": 4.1, "band_gap_with_spin_orbit_eV": null}, "ground_state": {"method": "r²SCAN+rVV10", "program": "dft", "energy_above_hull_meV_per_atom": 1, "band_gap_eV": 0.46, "band_gap_with_spin_orbit_eV": 0.15, "magnetic_order": "none"}, "notes_on_the_results": {"notes": ["G₀W₀ starts from r²SCAN without rVV10, whose gap on this structure is 0.49 eV.", "On 49 k-points, with the screening and the empty bands cut off at 100 eV, G₀W₀'s gap is an unconverged 0.59 eV. Extrapolating the mesh, from 25 and 49 points, changes that by 0.00 eV. Extrapolating the basis, by runs with harder PAW files and cutoffs of up to 260 eV on a coarser mesh, and by a remainder that is fitted to higher cutoffs in small cells, changes it by +0.09 eV. The numerical error is about ±0.06 eV, mostly from the basis.", "The gap with spin–orbit coupling isn't given as a value. The coupling leaves r²SCAN with a least direct gap of 0.16 eV, too narrow to rule out an inversion of the bands. Adding its shifts all the same would leave 0.34 eV, which may be far out. If the bands are inverted, the shifts go to the wrong states, and that figure is too wide by about twice r²SCAN's inverted gap."]}, "run_times": {"this_property": ["G₀W₀@r²SCAN quasiparticle energies with their ground state, 3 runs (10 atoms): from 38 s (25 k-points, 804 bands, 100 eV screening cutoff) to 78 s (49 k-points, 804 bands, 100 eV screening cutoff) on 16 vCPUs (AMD EPYC), summing to 3.2 min.", "G₀W₀@r²SCAN quasiparticle energies with their ground state, 3 runs (10 atoms, 4 k-points): from 22 s (804 bands, 100 eV screening cutoff) to 77 s (1,633 bands, 165 eV screening cutoff) on 4 vCPUs (AMD EPYC), summing to 2.2 min.", "r²SCAN+rVV10 single point with band energies, 2 runs (10 atoms, 100 k-points): 14 s (bands at 2 k-points) and 18 s (bands at 7 k-points) on 4 vCPUs (AMD EPYC).", "r²SCAN single point, 2 runs (10 atoms): 17 s (169 k-points) and 19 s (49 k-points) on 4 vCPUs.", "r²SCAN single point with band energies, 4 runs (10 atoms): from 13 s (100 k-points, bands at 7 k-points) to 29 s (100 k-points, bands at 55 k-points) on 4 vCPUs (AMD EPYC), summing to 69 s.", "r²SCAN+SOC single point with band energies, 2 runs (10 atoms, 49 k-points): 17 s (bands at 7 k-points) and 52 s (with a search for the band edges over many further k-points) on 16 vCPUs (AMD EPYC).", "Together these used 88 vCPU-minutes."]}}